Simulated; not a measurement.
{"property": "adsorption energy", "adsorbate": "phenol", "adsorbate_name": "phenol", "adsorbate_formula": "C6H6O", "surface": "bare RuAl(110)", "series": ["Adsorption of water and the alcohols, ROH, on bare RuAl(110), changing the group R", "Adsorption of phenol on bare silicides and aluminides, changing the compound"], "definition": "The energy of the slab with one adsorbate, less those of the relaxed clean slab and the free adsorbate, so that a negative one means binding. It has no zero-point, thermal or spin–orbit term.", "method": "Plane-wave PAW DFT, with a dipole correction and Gaussian smearing of 0.2 eV, extrapolated to none. r²SCAN+rVV10 relaxed the slabs at a cutoff of 570 eV with a shifted 2×2 mesh, and their energies are single points with a Γ-centred 3×3 mesh. rev-vdW-DF2 and vdW-DF2 each relaxed the lowest structure and its references again, with no search of its own (so a looser form may be lower in it) and with the slab scaled to its own lattice, at 510 eV (570 for vdW-DF2). The free adsorbate is in a box, at Γ with 0.01 eV of smearing, relaxed from a conformer that the learned potential OrbMol chose. The DFT code's cutoffs are the middle of a smooth edge, and its single points have its search for lower electronic states. The slab's runs have no spin, though r²SCAN+rVV10 would lower the clean one's free energy at this smearing by 0.04 eV by making it magnetic, which is probably an artefact.", "slab": "The slab was cut from the bulk crystal, with 4 atomic layers. The lowest 2 are held at the bulk's places. Its cell has 32 Ru and 32 Al, and one adsorbate on one side, which is 1.00 per nm².", "search": "The learned potential PET-MAD with D3 and another learned potential proposed poses from 240 starts and 64 further moves. DFT took a few steps in 10 trials, and went on to relax 4. The search was for the whole molecule, and didn't look for its reactions, whose products may lie much lower. Starts were put in contact, so a barrier may lie between the gas and a structure here.", "known_errors": "Against 16 measured energies of NH₃ and small organic molecules on Cu, Ag, Au and Pt, r²SCAN+rVV10 failed our check. It missed them by 0.22 eV on average (31% of their mean), always binding too strongly, and changes between like cases by 0.22 eV (42%). The other methods' errors in the energies were 11% in rev-vdW-DF2, 34% in vdW-DF2 and 55% in RPBE (4 cases). Against the RPA on its own structures, on Cu, Ru, Mo and TiN, r²SCAN+rVV10 bound molecules more strongly by 0.42 eV on average (44%, in 38 cases), and atoms and radicals by 0.45 eV (12%, in 17). rev-vdW-DF2 did so by 21% and 13%. In 70 random cases, two searches that were at least as thorough as this one differed by over 0.05 eV in five (by up to 1.2 eV, or about 50%), and in a sixth only one of them found a minimum with the molecule whole. So a lower structure is missed in a few per cent or more. In 25 cases, 1.3 to 2 times the area moved the energy by 0.02 eV on average (1%), and 0.19 at most. On ten metallic faces two more held layers moved CO's and O's energies by 0.06 eV on average (2%), and by 0.13 at most.", "adsorption_energy_eV": {"r²SCAN+rVV10": -1.89, "rev-vdW-DF2": -1.65, "vdW-DF2": -0.59}, "agreement": "The 3 functionals agree on the sign. They span 1.30 eV, or 69% of r²SCAN+rVV10's value.", "log10_of_the_desorption_rate_per_s": {"about": "Only an estimate, which takes the binding energy for the barrier. Its prefactor of 1e16 per second is assumed, and could be off by two or three powers of ten. Each 0.1 eV of error in the energy is about another, and r²SCAN+rVV10 mostly binds too strongly, so the true rate is probably higher, and may lie outside the range. A reaction may come first.", "150 °C": {"r²SCAN+rVV10": -7, "range_over_the_functionals": [-7, 9]}, "300 °C": {"r²SCAN+rVV10": -1, "range_over_the_functionals": [-1, 11]}}, "in_r²SCAN+rVV10": {"geometry": {"about": "A bond here is a distance within 0.4 Å of the sum of two covalent radii, or 0.3 Å with H.", "binding": "4 of its C are each bonded to 1 Ru of the surface; its O is bonded to 1 Ru of the surface; 1 of its C is bonded to 1 Al of the surface.", "bonds_to_the_surface": {"adsorbate C (which had bonds to 2 C and 1 H) to surface Ru": {"ang": [2.18, 2.2, 2.29, 2.3], "bond_index_ICOBI": [0.43, 0.45, 0.33, 0.3]}, "adsorbate O (which had bonds to 1 C and 1 H) to surface Ru": {"ang": [2.45], "bond_index_ICOBI": [0.12]}, "adsorbate C (which had bonds to 2 C and 1 H) to surface Al": {"ang": [2.33], "bond_index_ICOBI": [0.23]}}, "height_of_its_lowest_C_over_the_outermost_Al_and_Ru_ang": 2.09, "its_most_changed_bonds_free_and_adsorbed_ang": {"C–C": [[1.389, 1.471], [1.391, 1.461], [1.387, 1.437], [1.392, 1.439]], "C–H": [[1.086, 1.099], [1.083, 1.085], [1.083, 1.085], [1.082, 1.084]], "O–H": [[0.962, 0.973]]}, "largest_move_in_the_slab_but_for_H_ang": {"Ru": 0.21}, "shortest_distance_to_its_periodic_images_ang": 4.78}, "parts_of_the_energy_eV": {"straining_the_slab": 0.37, "straining_the_adsorbate": 1.16, "between_its_periodic_images_without_the_slab": 0.0, "joining_the_two_in_those_shapes": -3.42}, "rVV10's_term_within_the_whole_eV": -0.67, "bader_charges_e": {"net_on_the_adsorbate's_atoms": -0.69, "at_its_closest_bonds_before_and_after": {"adsorbate O (which had bonds to 1 C and 1 H)": [-1.15, -1.17], "surface Ru": [-1.84, -1.47], "adsorbate C (which had bonds to 2 C and 1 H)": [-0.01, -0.1], "surface Al": [1.72, 2.04]}}, "dipole_of_the_free_adsorbate_debye": 1.26, "work_function_clean_and_covered_eV": [4.82, 3.95], "d_band_centre_of_the_clean_site_from_the_fermi_level_eV": {"Ru": -0.92}, "other_relaxed_structures": [{"binding": "5 of its C are each bonded to 1 Ru of the surface.", "closest_bonds": ["adsorbate C (which had bonds to 2 C and 1 H) to surface Ru, 2.11 Å", "adsorbate C (which had bonds to 2 C and 1 H) to surface Ru, 2.18 Å"], "energy_from_the_same_zero_eV": -1.84}, {"binding": "2 of its C are each bonded to 1 Ru of the surface; 2 of its C are each bonded to 1 Al and 1 Ru of the surface; its O is bonded to 1 Ru of the surface.", "closest_bonds": ["adsorbate C (which had bonds to 2 C and 1 H) to surface Ru, 2.16 Å", "adsorbate C (which had bonds to 2 C and 1 H) to surface Ru, 2.17 Å"], "energy_from_the_same_zero_eV": -1.82}, {"binding": "4 of its C are each bonded to 1 Ru of the surface; 2 of its C are each bonded to 1 Al and 1 Ru of the surface.", "closest_bonds": ["adsorbate C (which had bonds to 2 C and 1 H) to surface Ru, 2.17 Å", "adsorbate C (which had bonds to 2 C and 1 O) to surface Ru, 2.17 Å"], "energy_from_the_same_zero_eV": -1.76}], "structure": {"about": "In Å, from the slab's nearest atom, with z along the outward normal.", "cell_ang": [[11.907, 0.0, 0.0], [-5.954, 8.42, 0.0], [0.0, 0.0, 27.0]], "adsorbate": ["O 2.92 -3.53 2.19", "C 2.22 -2.35 2.10", "C 2.93 -1.09 2.09", "C 2.15 0.12 2.08", "C 0.69 0.04 2.07", "C 0.04 -1.22 1.94", "C 0.85 -2.44 1.93", "H 3.87 -3.36 2.20", "H 3.92 -1.08 2.54", "H 2.59 0.99 2.56", "H 0.16 0.85 2.55", "H -0.96 -1.32 2.37", "H 0.37 -3.42 2.11"], "nearest_atoms_of_the_slab": ["Ru 0.00 0.00 0.00", "Ru 2.99 -0.02 0.05", "Al 1.49 -2.12 -0.29", "Ru 0.06 -4.25 -0.12", "Ru 3.02 -4.28 -0.14", "Al -1.47 -2.11 -0.21", "Al 4.51 -2.10 -0.24", "Al 1.52 2.11 -0.21", "Ru 5.99 -4.19 -0.17", "Al -1.45 2.09 -0.19", "Ru -2.95 -0.02 -0.19", "Al 4.48 2.10 -0.17", "Ru 5.97 -0.01 -0.17"]}}, "as_the_other_functionals_relaxed_it": {"rev-vdW-DF2": {"lattice_longer_by_percent": 0.5, "binding": "4 of its C are each bonded to 1 Ru of the surface.", "bond_from_its_C_to_Ru_ang": 2.21}, "vdW-DF2": {"lattice_longer_by_percent": 2.7, "binding": "No atom of it is within bonding distance of the surface, and it has no ordinary hydrogen bond.", "distance_from_its_C_to_Ru_ang": 3.41}}, "orbital_levels_from_the_vacuum_eV": {"about": "An empty level within 1.2 eV of the vacuum is left out.", "r²SCAN+rVV10": {"free_adsorbate": {"highest_filled": -5.7}}}, "runs_below": "They are those on the slab with its adsorbate, and any that ran out of memory. The references' had like inputs, and are left out with their warnings. The first steps were stopped after six on purpose, which the DFT code can call a failure.", "run_times": ["relaxations with a learned potential, and not DFT (77 atoms): 35 s on one shared H100.", "search for poses with the learned potential PET-MAD-S 1.6.0 and D3 (77 atoms): 936 s on 16 vCPUs (AMD EPYC).", "r²SCAN+rVV10 first steps from several poses in the DFT code, 3 runs (77 atoms): 314 to 482 s each on 8 vCPUs (AMD EPYC, Intel Xeon).", "r²SCAN+rVV10 relaxation, 4 runs (77 atoms): 103 to 411 s each on 8 vCPUs (AMD EPYC, Intel Xeon).", "r²SCAN+rVV10 single point, 4 runs (77 atoms): 224 to 1,404 s each on 8 vCPUs (AMD EPYC, Intel Xeon).", "rev-vdW-DF2 relaxation (77 atoms): 141 s on 8 vCPUs (AMD EPYC).", "rev-vdW-DF2 single point (77 atoms): 129 s on 8 vCPUs (Intel Xeon).", "vdW-DF2 relaxation (77 atoms): 552 s on 8 vCPUs (AMD EPYC).", "vdW-DF2 single point (77 atoms): 68 s on 8 vCPUs (AMD EPYC)."]}